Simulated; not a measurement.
{"property": "core-level binding energies and their shifts (XPS)", "surface": "bare β-Ga₂O₃(010)", "species": "What this step leaves on the surface.", "step": "Dissociative adsorption, on bare β-Ga₂O₃(010): Hf(NMe₂)₄ dissociates at its bond to NMe₂", "equation": "Hf(NMe₂)₄ → Hf(NMe₂)₃* + NMe₂*", "notation": "A star marks what is bound to the surface. NMe₂ is dimethylamido.", "molecules": ["Hf(NMe₂)₄, tetrakis(dimethylamido)hafnium (TDMAH)"], "structure_from": "r²SCAN+rVV10 in our DFT code relaxed it, after a search with a learned potential. In that functional the step's energy is -6.78 eV, where a negative one is downhill. That doesn't show that the step occurs, and the product may have lower forms.", "series": ["Core levels after a step on several surfaces: Hf(NMe₂)₄ dissociates at its bond to NMe₂, changing the surface", "Core levels after a step on bare β-Ga₂O₃(010): M(NMe₂)₄ dissociates at its bond to NMe₂, changing the central atom M", "Core levels after a step on bare β-Ga₂O₃(010): HfL₄ dissociates at its bond to L, changing the ligand L"], "slab": "The slab was cut from the bulk crystal, with 6 planes, of which the lowest 2 are held. Its back is bare and relaxed. Here its cell has 48 Ga, 72 O, Hf, 8 C, 4 N and 24 H in all, on 1.37 nm², which makes 0.73 of the added species per nm². The clean face is metastable, as a rearranged form of a slab of 120 atoms lies about 1.2 eV lower in r²SCAN+rVV10.", "definition": "A binding energy is the energy that takes one electron out of that atom's core shell, with the other electrons relaxed and the nuclei held, as in the main line of an X-ray photoelectron spectrum (XPS). It counts from the clean face's vacuum level, with the substrate's own lines held where they are on the clean face, as spectra are aligned in practice. A measured spectrum counts from the sample's Fermi level, and so lies several eV lower, so it's the distances between the lines here, the substrate's included, that compare with one. A shift is this line less the other, so that a positive one is a higher binding energy. Its initial-state part is the change in the depth of the shell's Kohn–Sham level without a hole, and its final-state part is the rest, which is negative where the hole is better screened. Satellites, multiplets and vibrations are left out.", "method": "Plane-wave PAW DFT in VASP 6.6.1, in r²SCAN, HSE06 and PBEsol, all on that one structure, with a cutoff of 450 eV, real-space projectors, Gaussian smearing of 0.05 eV, the Γ point, and the Coulomb kernel cut off across the vacuum. The PAW files are Ga_d, O, Hf_sv_GW, C, N_GW and H. Each energy is the difference of two self-consistent total energies, with and without the hole (ΔSCF). The hole is spherical and has no spin, and the rest of the core is frozen. The runs have no spin. The electron leaves the slab. Our own classical correction turns the thin slab, with a hole in every cell, into a thick solid with one hole. It treats the hole as a charge in a layered dielectric (after Komsa and Pasquarello, Phys. Rev. Lett. 110, 095505, 2013), whose permittivity is the slab's own answer to a field in r²SCAN. With a hole the bands' fillings are held, with few or no empty bands, so VASP's warnings of too few bands and of their order are expected. The energy is minimised until a step gains under 3 meV, or for at most 16 steps (twice, if those still gain over 30), in PBEsol from the ground state's orbitals, and then in each other functional from the last one's. That aims at the state which grows out of the ground state, though where the hole pulls an empty level down, electrons can drift into it. Charges are Bader's, from critic2, and count the hole's own. They're only a rough guide to a shift, since a hole makes its atom's basin swell, and the border between two atoms of one element moves easily. So a species' gain of Bader electrons overstates what the hole draws from the slab, most of all where its atom is bonded to the surface. A bond here is a distance within about 0.4 Å of the sum of two covalent radii.", "scale": "The calculation gives only differences, so each functional is made to match one measured line of each element, which no shift depends on: Hf 4f7/2 at 14.2 eV from the Fermi level in hafnium (as given by the X-Ray Data Booklet), with HSE06 made to match r²SCAN on HfCl4 gas instead; N 1s at 405.52 eV in NH3 gas (as given by Jana and Herbert, 2023); C 1s at 290.84 eV in CH4 gas (as given by Wang and Chong, 2025); Ga 2p3/2 at 1116.4 eV from the Fermi level in gallium (as given by the X-Ray Data Booklet), with HSE06 made to match r²SCAN on GaMe3 gas instead; O 1s at 539.9 eV in H2O gas (as given by Ozaki et al., 2016). ", "known_errors": "Our lab check was on OH, water and small molecules on oxides, half of them on TiO₂. r²SCAN missed 14 measured shifts between two lines of one element in one sample by 0.30 eV on average, or 11% of their mean size (HSE06 by 0.31 eV and PBEsol by 0.29 eV), and by 1.1 at most, and had the right sign in 14 of the 14 of 0.2 eV or more. It missed 4 distances between lines of unlike elements by 0.34 eV on average, or 0.16% (HSE06 by 0.26 eV and PBEsol by 0.53 eV), and by 0.5 at most. That met our own marks. It had no case like this one, with such a species on this sort of substrate, so these values' errors may be larger. A transition metal's own line in a compound is less sure: r²SCAN missed 6 measured shifts of Ti, Cr, Fe and Co between gases by 0.45 eV on average, or 18% (HSE06 by 0.30 eV). The scale of Hf and Ga is set in a metallic crystal, and carries over to other materials less well. On such scales r²SCAN's binding energies of gases were off from measurements by -0.1 to +0.1 eV for Sn, -1.2 to -0.3 eV for Ti, -1.1 to -0.3 eV for Cr, +0.3 to +0.4 eV for Fe and +0.2 to +0.9 eV for Co (at most 0.3%), and no other element was tested. A distance between such a line and another element's has that error too, and shifts between like compounds should be surer. On the molecules by which we chose the PAW files, r²SCAN's shifts differed on average from those of all-electron PySCF, whose whole core relaxes, by 0.04 eV for Hf (2%; 3 molecules; 0.25 eV in the final-state part alone), 0.04 eV for N (1%; 8 molecules; 0.02 eV in the final-state part alone), 0.05 eV for C (1%; 10 molecules; 0.03 eV in the final-state part alone), 0.04 eV for Ga (2%; 4 molecules; 0.29 eV in the final-state part alone) and 0.03 eV for O (2%; 8 molecules; 0.05 eV in the final-state part alone). In tests on a few insulators and semiconductors, a line moved by 0.03 eV on average and 0.16 at most with the holes twice as far apart, at the same coverage (21 holes, in PBEsol); by 0.03 eV on average and 0.10 at most with a thicker slab (9 holes, in PBEsol); by 0.01 eV on average and 0.08 at most with a finer k-mesh (15 holes, in PBEsol); by 0.03 eV on average and 0.13 at most with a cutoff of 600 eV and exact projectors (9 holes, in r²SCAN). Between our thin slabs of one compound, the distance of the substrate's own lines from each other varies by up to about 0.4 eV (0.7 in SrTiO₃). No shift of a surface species from a free molecule was checked against measurements, and such a one also has the error of the face's vacuum level. The lines are for this coverage, and include the field of the species in the other cells. In three PBEsol tests outside metals, a quarter of the coverage moved a line by 0.14 to 0.37 eV, or 14 to 27% of the species' change to the vacuum level. A line also depends on its structure: bonds 0.02 Å shorter moved one molecule's Hf 4f by 0.22 eV.", "not_calculated": "The lines of 2 further sorts of atom in or beside the species.", "substrate": {"about": "Its own lines are of a hole on one atom near the clean slab's middle, which is only 4 Å under its outermost atoms, moved by their initial-state shifts to the mean of that element's atoms there.", "binding_energy_eV": {"Ga 2p3/2": {"r²SCAN": 1123.11, "HSE06": 1123.21, "PBEsol": 1122.89}, "O 1s": {"r²SCAN": 536.34, "HSE06": 536.29, "PBEsol": 536.42}}, "standard_deviation_of_those_atoms'_levels_in_r²SCAN_eV": {"Ga": 0.11, "O": 0.21}, "electronic_permittivity_in_the_slab's_middle_in_r²SCAN": 3.9, "change_of_the_vacuum_level_from_the_clean_face's_in_r²SCAN_eV": -1.55}, "lines": [{"line": "Hf 4f7/2", "atom": "Hf1", "which_is": "Hf in C6H18HfN3, bonded to 3 N, and to 2 O of the surface", "atoms_like_it_with_itself": 1, "bond_lengths_ang": {"N": [2.05, 2.2, 2.27], "surface O": [1.89, 2.11]}, "height_over_the_clean_face's_outermost_heavy_atom_ang": 1.7, "binding_energy_eV": {"r²SCAN": 21.93, "HSE06": 21.93, "PBEsol": 21.6}, "shifts": [{"from": "free Hf(NMe2)4's Hf bonded to 4 N", "eV": {"r²SCAN": 1.73, "HSE06": 1.74, "PBEsol": 1.68}, "initial-state_part_in_r²SCAN_eV": 2.56, "final-state_part_in_r²SCAN_eV": -0.83}], "in_r²SCAN": {"bader_charge_without_and_with_the_hole_e": [2.46, 2.5], "species'_gain_of_bader_electrons_with_the_hole": 0.4, "correction_for_the_hole's_images_already_included_eV": 2.55}}, {"line": "N 1s", "atom": "N2", "which_is": "N in C2H6N, bonded to 2 C, and to 2 Ga of the surface", "atoms_like_it_with_itself": 1, "bond_lengths_ang": {"C": [1.48, 1.48], "surface Ga": [1.99, 2.02]}, "height_over_the_clean_face's_outermost_heavy_atom_ang": 1.3, "binding_energy_eV": {"r²SCAN": 404.85, "HSE06": 404.93, "PBEsol": 405.04}, "shifts": [{"from": "free Hf(NMe2)4's N bonded to 2 C and Hf", "eV": {"r²SCAN": 1.89, "HSE06": 1.92, "PBEsol": 1.91}, "initial-state_part_in_r²SCAN_eV": 3.06, "final-state_part_in_r²SCAN_eV": -1.17}], "in_r²SCAN": {"bader_charge_without_and_with_the_hole_e": [-1.25, -1.2], "species'_gain_of_bader_electrons_with_the_hole": 0.35, "correction_for_the_hole's_images_already_included_eV": 2.45}}, {"line": "C 1s", "atom": "C3", "which_is": "C in C6H18HfN3, bonded to 3 H and N", "atoms_like_it_with_itself": 1, "bond_lengths_ang": {"H": [1.09, 1.09, 1.09], "N": [1.48]}, "height_over_the_clean_face's_outermost_heavy_atom_ang": 2.4, "binding_energy_eV": {"r²SCAN": 291.21, "HSE06": 291.24, "PBEsol": 291.16}, "shifts": [{"from": "free Hf(NMe2)4's C bonded to 3 H and N (the mean of 8 such atoms, at 290.92 eV in r²SCAN, which lie from 290.85 to 290.98)", "eV": {"r²SCAN": 0.29, "HSE06": 0.3, "PBEsol": 0.27}, "initial-state_part_in_r²SCAN_eV": 1.31, "final-state_part_in_r²SCAN_eV": -1.02}], "in_r²SCAN": {"bader_charge_without_and_with_the_hole_e": [0.25, -0.82], "species'_gain_of_bader_electrons_with_the_hole": 0.18, "correction_for_the_hole's_images_already_included_eV": 2.57}}, {"line": "C 1s", "atom": "C4", "which_is": "C in C6H18HfN3, bonded to 3 H and N", "atoms_like_it_with_itself": 5, "bond_lengths_ang": {"H": [1.09, 1.09, 1.1], "N": [1.48]}, "height_over_the_clean_face's_outermost_heavy_atom_ang": 2.0, "binding_energy_eV": {"r²SCAN": 291.53, "HSE06": 291.57, "PBEsol": 291.45}, "shifts": [{"from": "free Hf(NMe2)4's C bonded to 3 H and N (the mean of 8 such atoms, at 290.92 eV in r²SCAN, which lie from 290.85 to 290.98)", "eV": {"r²SCAN": 0.61, "HSE06": 0.63, "PBEsol": 0.56}, "initial-state_part_in_r²SCAN_eV": 1.78, "final-state_part_in_r²SCAN_eV": -1.17}], "in_r²SCAN": {"bader_charge_without_and_with_the_hole_e": [0.28, -0.81], "species'_gain_of_bader_electrons_with_the_hole": 0.17, "range_of_the_like_atoms'_initial-state_shifts_from_this_one_eV": [-0.09, 0.07], "correction_for_the_hole's_images_already_included_eV": 2.52}}, {"line": "N 1s", "atom": "N5", "which_is": "N in C6H18HfN3, bonded to 2 C and Hf, and to Ga of the surface", "atoms_like_it_with_itself": 2, "bond_lengths_ang": {"C": [1.48, 1.48], "Hf": [2.27], "surface Ga": [1.96]}, "height_over_the_clean_face's_outermost_heavy_atom_ang": 1.7, "binding_energy_eV": {"r²SCAN": 404.65, "HSE06": 404.76, "PBEsol": 404.8}, "shifts": [{"from": "free Hf(NMe2)4's N bonded to 2 C and Hf", "eV": {"r²SCAN": 1.69, "HSE06": 1.76, "PBEsol": 1.67}, "initial-state_part_in_r²SCAN_eV": 2.74, "final-state_part_in_r²SCAN_eV": -1.05}], "in_r²SCAN": {"bader_charge_without_and_with_the_hole_e": [-1.26, -1.21], "species'_gain_of_bader_electrons_with_the_hole": 0.29, "range_of_the_like_atoms'_initial-state_shifts_from_this_one_eV": [0.0, 0.12], "correction_for_the_hole's_images_already_included_eV": 2.5}}, {"line": "N 1s", "atom": "N6", "which_is": "N in C6H18HfN3, bonded to 2 C and Hf", "atoms_like_it_with_itself": 1, "bond_lengths_ang": {"C": [1.44, 1.45], "Hf": [2.05]}, "height_over_the_clean_face's_outermost_heavy_atom_ang": 3.7, "binding_energy_eV": {"r²SCAN": 403.89, "HSE06": 403.93, "PBEsol": 404.07}, "shifts": [{"from": "free Hf(NMe2)4's N bonded to 2 C and Hf", "eV": {"r²SCAN": 0.93, "HSE06": 0.93, "PBEsol": 0.94}, "initial-state_part_in_r²SCAN_eV": 1.78, "final-state_part_in_r²SCAN_eV": -0.85}], "in_r²SCAN": {"bader_charge_without_and_with_the_hole_e": [-1.31, -1.2], "species'_gain_of_bader_electrons_with_the_hole": 0.24, "correction_for_the_hole's_images_already_included_eV": 2.73}}, {"line": "C 1s", "atom": "C7", "which_is": "C in C2H6N, bonded to 3 H and N", "atoms_like_it_with_itself": 2, "bond_lengths_ang": {"H": [1.09, 1.1, 1.1], "N": [1.48]}, "height_over_the_clean_face's_outermost_heavy_atom_ang": 2.2, "binding_energy_eV": {"r²SCAN": 291.21, "HSE06": 291.24, "PBEsol": 291.19}, "shifts": [{"from": "free Hf(NMe2)4's C bonded to 3 H and N (the mean of 8 such atoms, at 290.92 eV in r²SCAN, which lie from 290.85 to 290.98)", "eV": {"r²SCAN": 0.29, "HSE06": 0.3, "PBEsol": 0.3}, "initial-state_part_in_r²SCAN_eV": 1.32, "final-state_part_in_r²SCAN_eV": -1.03}], "in_r²SCAN": {"bader_charge_without_and_with_the_hole_e": [0.27, -0.8], "species'_gain_of_bader_electrons_with_the_hole": 0.19, "range_of_the_like_atoms'_initial-state_shifts_from_this_one_eV": [0.0, 0.1], "correction_for_the_hole's_images_already_included_eV": 2.52}}, {"line": "Ga 2p3/2", "atom": "Ga8", "which_is": "surface Ga bonded to 3 O, and to N of the species", "atoms_like_it_with_itself": 2, "bond_lengths_ang": {"O": [1.78, 1.86, 1.89], "species N": [2.02]}, "height_over_the_clean_face's_outermost_heavy_atom_ang": 0.0, "binding_energy_eV": {"r²SCAN": 1122.76, "HSE06": 1122.83, "PBEsol": 1122.61}, "shifts": [{"from": "the substrate's own line", "eV": {"r²SCAN": -0.35, "HSE06": -0.38, "PBEsol": -0.28}, "initial-state_part_in_r²SCAN_eV": -0.22, "final-state_part_in_r²SCAN_eV": -0.13}], "in_r²SCAN": {"bader_charge_without_and_with_the_hole_e": [1.83, 2.19], "range_of_the_like_atoms'_initial-state_shifts_from_this_one_eV": [0.0, 0.07], "correction_for_the_hole's_images_already_included_eV": 2.34}}, {"line": "Ga 2p3/2", "atom": "Ga9", "which_is": "surface Ga bonded to 3 O, and to N of the species", "atoms_like_it_with_itself": 2, "bond_lengths_ang": {"O": [1.77, 1.9, 2.0], "species N": [1.96]}, "height_over_the_clean_face's_outermost_heavy_atom_ang": -0.2, "binding_energy_eV": {"r²SCAN": 1123.21, "HSE06": 1123.31, "PBEsol": 1122.98}, "shifts": [{"from": "the substrate's own line", "eV": {"r²SCAN": 0.1, "HSE06": 0.1, "PBEsol": 0.08}, "initial-state_part_in_r²SCAN_eV": 0.33, "final-state_part_in_r²SCAN_eV": -0.23}], "in_r²SCAN": {"bader_charge_without_and_with_the_hole_e": [1.81, 2.15], "correction_for_the_hole's_images_already_included_eV": 2.35}}, {"line": "O 1s", "atom": "O10", "which_is": "surface O bonded to Ga, and to Hf of the species", "atoms_like_it_with_itself": 1, "bond_lengths_ang": {"Ga": [1.84], "species Hf": [1.89]}, "height_over_the_clean_face's_outermost_heavy_atom_ang": 0.8, "binding_energy_eV": {"r²SCAN": 536.57, "HSE06": 536.52, "PBEsol": 536.63}, "shifts": [{"from": "the substrate's own line", "eV": {"r²SCAN": 0.23, "HSE06": 0.23, "PBEsol": 0.2}, "initial-state_part_in_r²SCAN_eV": 0.41, "final-state_part_in_r²SCAN_eV": -0.18}], "in_r²SCAN": {"bader_charge_without_and_with_the_hole_e": [-1.25, -0.74], "correction_for_the_hole's_images_already_included_eV": 2.45}}, {"line": "O 1s", "atom": "O11", "which_is": "surface O bonded to 2 Ga, and to Hf of the species", "atoms_like_it_with_itself": 1, "bond_lengths_ang": {"Ga": [1.83, 1.98], "species Hf": [2.11]}, "height_over_the_clean_face's_outermost_heavy_atom_ang": -0.1, "binding_energy_eV": {"r²SCAN": 536.81, "HSE06": 536.82, "PBEsol": 536.88}, "shifts": [{"from": "the substrate's own line", "eV": {"r²SCAN": 0.47, "HSE06": 0.53, "PBEsol": 0.46}, "initial-state_part_in_r²SCAN_eV": 0.66, "final-state_part_in_r²SCAN_eV": -0.19}], "in_r²SCAN": {"bader_charge_without_and_with_the_hole_e": [-1.31, -0.8], "correction_for_the_hole's_images_already_included_eV": 2.36}}, {"line": "Ga 2p3/2", "atom": "Ga12", "which_is": "surface Ga bonded to 5 O", "atoms_like_it_with_itself": 1, "bond_lengths_ang": {"O": [1.88, 1.89, 1.97, 1.98, 1.99]}, "height_over_the_clean_face's_outermost_heavy_atom_ang": -1.7, "binding_energy_eV": {"r²SCAN": 1123.7, "HSE06": 1123.84, "PBEsol": 1123.44}, "shifts": [{"from": "the substrate's own line", "eV": {"r²SCAN": 0.59, "HSE06": 0.63, "PBEsol": 0.55}, "initial-state_part_in_r²SCAN_eV": 0.66, "final-state_part_in_r²SCAN_eV": -0.07}], "in_r²SCAN": {"bader_charge_without_and_with_the_hole_e": [1.95, 2.32], "correction_for_the_hole's_images_already_included_eV": 2.26}}], "agreement_of_the_functionals": {"shifts_whose_sign_they_agree_on": 11, "shifts_whose_sign_they_disagree_on": 0, "other_shifts_within_0.1_eV_of_zero_in_one_or_more": 1, "their_mean_span": "0.05 eV, or 7% of the shifts' mean size"}, "clean_face's_top_atoms'_binding_energies_in_r²SCAN_eV": ["O bonded to 2 Ga, 0.0 Å deep: 535.48", "Ga bonded to 3 O, 0.4 Å deep: 1123.61", "O bonded to 3 Ga, 0.0 Å deep: 536.66", "Ga bonded to 4 O, 0.4 Å deep: 1123.31", "Ga bonded to 6 O, 1.5 Å deep: 1123.10", "O bonded to 4 Ga, 1.7 Å deep: 536.50", "Ga bonded to 4 O, 1.5 Å deep: 1122.93", "O bonded to 3 Ga, 1.7 Å deep: 536.18"], "structure": {"about": "In Å, with z along the outward normal. The atoms with lines are numbered, and the rest of the species and the slab's nearest atoms follow.", "cell_ang": [[11.595, 0.0, 0.0], [-2.913, 11.854, 0.0], [0.0, 0.0, 24.0]], "atoms": ["Hf1 0.00 0.00 0.00", "N2 4.45 1.90 -0.33", "C3 -0.27 -3.07 0.76", "C4 -2.15 2.15 0.32", "N5 -1.02 -2.03 0.03", "N6 0.35 -0.10 2.01", "C7 5.30 1.03 0.51", "Ga8 5.50 2.94 -1.71", "Ga9 -1.30 -2.59 -1.83", "O10 1.68 0.16 -0.86", "O11 -1.21 -0.07 -1.73", "Ga12 -0.08 0.00 -3.36", "C 3.70 2.80 0.58", "H 5.94 1.66 1.14", "H 4.69 0.41 1.17", "H 5.92 0.39 -0.11", "H 3.20 2.20 1.34", "H 2.97 3.39 0.02", "H 4.39 3.48 1.10", "C -2.37 -1.92 0.63", "H -2.29 -1.73 1.70", "H -2.95 -1.10 0.17", "H -2.94 -2.84 0.47", "H 0.73 -3.19 0.34", "H -0.77 -4.04 0.67", "H -0.20 -2.79 1.82", "C -0.58 -0.02 3.12", "C 1.70 -0.34 2.50", "H -1.59 0.20 2.77", "H -0.30 0.78 3.83", "H -0.61 -0.96 3.69", "H 2.40 -0.43 1.67", "H 2.05 0.47 3.16", "H 1.75 -1.27 3.08", "C -0.01 2.94 1.05", "N -0.69 2.09 0.04", "H 1.06 2.90 0.90", "H -0.34 3.98 0.96", "H -0.25 2.59 2.06", "H -2.73 1.63 -0.43", "H -2.36 1.72 1.31", "H -2.51 3.18 0.30", "O -1.56 -4.34 -1.71", "O 7.12 3.66 -1.61", "Ga -2.94 0.04 -2.31", "Ga 3.24 0.87 -1.53", "O 4.11 4.16 -1.83", "O -0.12 1.88 -3.24", "O 1.23 -0.07 -4.71", "O 5.55 1.82 -3.22", "O -0.02 -1.97 -3.09", "O -1.44 -0.24 -4.77", "O -2.73 -1.99 -3.10", "Ga -0.22 2.97 -1.71", "O -4.54 -0.25 -1.71", "O 1.35 3.79 -1.64", "O 1.30 -4.23 -1.70", "O -1.71 4.07 -1.80", "O 4.40 -0.51 -1.79", "O -2.87 1.67 -3.24", "Ga 0.08 -0.06 -6.26", "O -4.41 -4.19 -1.66", "Ga -1.54 -5.21 -3.25", "O 2.84 1.77 -3.10", "Ga 5.67 2.84 -4.78", "Ga -5.76 -0.09 -3.15"]}, "run_times": ["the ground state of a slab in VASP, in PBEsol and then r²SCAN and then HSE06, with its answer to a field (157 atoms): 3,220 s on 16 vCPUs (AMD EPYC).", "a core hole of a slab in VASP, in PBEsol and then r²SCAN and then HSE06, 12 runs (157 atoms): 2,354 to 4,316 s each on 16 vCPUs (AMD EPYC, Intel Xeon)."]}